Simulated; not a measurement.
{"formula": "PrAl2Si2", "space_group": "P-3m1", "property": "orbital make-up of the electronic states", "method": {"name": "r²SCAN, with Löwdin's projections of the states", "program": "our DFT code", "known_error": "In our tests on 61 crystals, our DFT code and VASP agreed within 0.05 eV on a centre and 1 point on a share nine times in ten, but another choice of orbitals often changes a share by 10 to 60% of itself, and typically moves a centre by 0.1 eV, or by 0.3 for an early metal's d and 0.7 for a metal's p."}, "notes": ["Our DFT code projects the states on free atoms' orbitals, made orthogonal by Löwdin's method, and our own script averages over energy, so counts and shares are approximate.", "A shell's centre is the mean energy of the middle 80% of its filled states, over all its element's atoms, and its marks are the means around their 10% and 90% points. Its count includes its share of the bonds, so a formally empty shell has one too.", "Energies are from the Fermi level, and states are counted down to −17 eV. A shell may have gaps between its marks, so its centre is a mean and needn't be a level. Weight in a distant band can pull a mark far out, and the centre too.", "Densities of states are of both spins, and are converged to about 5%, except beside narrow peaks and in dips. Those at the Fermi level are averaged over about 0.1 eV, so beside a steep edge they take in its tail.", "The rest of the states lies in shells that aren't named, such as most elements' outer s, or in no orbital, as between the atoms. Most metals' empty p shells aren't projected on, so their neighbours' counts and shares take in part of that weight.", "The d shell of Pr is wide enough to take in part of the neighbours' states, so its weight in the filled states and at the Fermi level can be too high.", "The remaining notes are on the crystal's structure and ground state.", "Pr is calculated as trivalent, with its 4f electrons held in the core, so their moment and levels are left out. Its PAW file is pslibrary's, regenerated with an added f projector that was set by agreement with VASP."], "values": {"filled_shells": {"Pr 5d": {"electrons_per_atom": 2.3, "centre_eV": -2.77, "lower_mark_eV": -7.1, "upper_mark_eV": -0.4}, "Al 3p": {"electrons_per_atom": 1.9, "centre_eV": -4.75, "lower_mark_eV": -9.4, "upper_mark_eV": -1.8}, "Si 3p": {"electrons_per_atom": 3.1, "centre_eV": -3.32, "lower_mark_eV": -6.1, "upper_mark_eV": -1.5}}, "states_at_the_fermi_level_per_eV_per_atom": 0.34, "mean_states_per_eV_per_atom_in_ranges_from_the_fermi_level": {"−1.5 to 0 eV": 0.21, "−0.3 to 0 eV": 0.28, "0 to 0.3 eV": 0.41, "0 to 1.5 eV": 0.44}, "shares_at_the_fermi_level_percent": {"Pr 5d": 48, "Al 3p": 15, "Si 3p": 15, "the rest": 22}, "states_at_the_fermi_level_per_eV_per_atom_of_its_element": {"Pr 5d": 0.82, "Al 3p": 0.13, "Si 3p": 0.12}}, "structure": {"cell": {"a": 4.218, "c": 6.92}, "sites": [["Pr", "1a", 0, 0, 0], ["Al", "2d", "1/3", "2/3", 0.3627], ["Si", "2d", "1/3", "2/3", 0.7276]], "relaxed_in": "r²SCAN", "starting_structure": "a calculated one from the Materials Project"}, "ground_state": {"method": "r²SCAN", "program": "our DFT code", "energy_above_hull_meV_per_atom": 7, "magnetic_order_without_4f_moments": "none"}, "notes_on_the_results": {"notes": ["Within 1.5 eV of the Fermi level the density of states, per eV and atom and averaged over about 0.1 eV, is highest (0.68) at the upper end of that range. Within 1.5 eV of the Fermi level it is lowest (0.14) at −1.10 eV."]}, "run_times": {"this_property": ["Our DFT code, r²SCAN single point with density of states (5 atoms, 500 k-points, 3,240-point k-mesh for the density of states): 21 s on 4 vCPUs (AMD EPYC)."]}}